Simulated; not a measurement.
{"formula": "CsCuBr3", "space_group": "C222_1", "property": "surface energy and band edges", "of": {"face": "(0 0 1)", "termination": "half a plane of CsBr, with Br at 0.30 Å beneath it as cut"}, "method": {"name": "r²SCAN+rVV10 on a slab, with HSE06 for the band edges that are marked so", "program": "dft", "known_error": "Magnets with a gap are untested, and on ten faces of other crystals ionisation energies were on average 0.8 eV too low in r²SCAN and 0.4 eV off in HSE06, and up to 1.7 and 1.1 too low."}, "notes": ["The slab was started in the crystal's magnetic order, and no other was tried at the face.", "The band edges are the crystal's own, and leave out the face's states in the gap.", "The moments are sizes, for each element's outermost atoms, however deep those lie. Each is within a sphere whose radius is about 0.4 of its atom's shortest bond, so a change in that bond at the face changes the value by that alone.", "The cut leaves half of one plane on each side, and a face that ends in a whole plane can have very different values.", "The cut breaks 16.7 Cs–Br (3.69 to 3.97 Å) and 6.3 Cu–Br (2.50 to 2.88 Å) bonds per nm², for the two new faces together.", "The slab's atoms weren't shaken in DFT, so any distortion that orders the orbitals at the face may have been missed. In our tests with a U on six faces whose ions have a choice of orbitals, shaking lowered two surface energies, by 12 and 23%.", "The slab is bare and stoichiometric. A learned potential (PET-OMat) chose its cut and starting positions, from which r²SCAN+rVV10 relaxed it, with its middle held. A reconstruction may have been missed.", "The remaining notes are on the crystal's structure and ground state.", "Without a U, the gap in r²SCAN+rVV10 of a compound with moments on an open d shell can be several times too narrow.", "r²SCAN+rVV10 can choose the wrong magnetic order, or give one to a crystal that really has none."], "caution": "The crystal's structure or ground state is in some doubt; see the notes after the results.", "structure": {"cell": {"a": 7.546, "b": 12.673, "c": 12.462}, "sites": [["Cs", "4a", -0.0185, 0, 0], ["Cs", "4b", 0, 0.3239, 0.25], ["Cu", "8c", -0.01, 0.343, 0.8772], ["Br", "4a", 0.4899, 0, 0], ["Br", "4b", 0, 0.8097, 0.25], ["Br", "8c", 0.2442, 0.4247, 0.7261], ["Br", "8c", 0.291, 0.2387, 0.4881]], "relaxed_in": "r²SCAN+rVV10", "starting_structure": "a measured one from the Crystallography Open Database", "slab": {"atoms": 80, "thickness_A": 24.9, "surface_cell": {"a": 7.55, "b": 12.67, "gamma": 90.0}}}, "values": {"surface_energy_J_per_m2": 0.29, "ionisation_energy_eV": 6.19, "electron_affinity_eV": 5.61, "ionisation_energy_hse06_eV": 6.99, "electron_affinity_hse06_eV": 5.19, "gap_at_face_eV": 0.34, "filled_surface_states_above_valence_top_eV": 0.1, "empty_surface_states_below_conduction_bottom_eV": 0.14, "tensile_surface_stress_averaged_over_directions_N_per_m": 0.1, "outer_atoms_move_out_from_slab_middle_A": {"Cs": -0.09, "Br": -0.1}, "moment_within_spheres_of_topmost_atoms_μB": {"Cu": 0.35}, "their_moment_within_spheres_in_the_crystal_μB": {"Cu": 0.39}}, "ground_state": {"method": "r²SCAN+rVV10", "program": "dft", "energy_above_hull_meV_per_atom": 0, "magnetic_order": "antiferromagnetic"}, "notes_on_the_results": {"notes": ["Another cut of this face gives 0.29 J/m², as the mean of its two sides.", "The remaining notes are on the crystal's structure and ground state.", "The crystal's relaxation moved far from the starting structure."]}, "run_times": {"this_property": ["The learned potential PET-OMat, first guess at the structure, which DFT may not use (40 atoms): 10 s on 4 vCPUs (Intel Xeon).", "The learned potential PET-OMat, screening and relaxations of candidate slabs, 4 runs: from 78 s (at most 96 atoms, 1 face) to 6.0 min (at most 96 atoms, 7 faces) on 16 vCPUs, summing to 13 min.", "r²SCAN+rVV10 relaxation in a fixed cell, 12 runs (spin-polarised, cell with vacuum): from 47 s (40 atoms, 6 k-points, 5 steps) to 10 min (120 atoms, 6 k-points, 6 steps) on 16 vCPUs, summing to 45 min.", "r²SCAN+rVV10 single point, 22 runs (spin-polarised): from 26 s (40 atoms, 36 k-points) to 4.8 min (120 atoms, 8 k-points, cell with vacuum) on 16 vCPUs, summing to 52 min.", "r²SCAN+rVV10 single point with band energies, 8 runs (spin-polarised): from 32 s (40 atoms, 12 k-points, bands at 1 k-point) to 26 min (120 atoms, 8 k-points, bands at 14 k-points, cell with vacuum) on 16 vCPUs, summing to 75 min.", "HSE06 single point with band energies (40 atoms, 4 k-points, bands at 2 k-points, spin-polarised): 4.0 min on 32 vCPUs (Intel Xeon).", "HSE06 single point, 6 runs (spin-polarised, cell with vacuum): from 8.9 min (80 atoms, 3 k-points) to 22 min (80 atoms, 4 k-points) on 16 vCPUs, summing to 91 min.", "Together these used 76 vCPU-hours.", "These runs were for 6 cuts of its faces together."]}}